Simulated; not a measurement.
{"series": "On the (110) face of a rutile difluoride, HCOOH hands one HCOO to a metal atom, and leaves with one of the surface's halogen atoms", "what_changes": "the compound", "about": "These values are gathered from the members' own records, and the series may have further members that aren't given here. A pair of members is compared in the methods that have both. The methods disagree on it if two put it in opposite orders, each by more than any stated margin, and it's otherwise too close to tell if one is within that margin. Signs are counted likewise. A percentage is null where the mean size is within the margin. Agreement between methods doesn't show that they're right.", "quantities": [{"quantity": "the barrier from the lowest earlier minimum on the surface to the saddle, in eV", "methods_and_checks": ["A model of a step in thermal atomic layer etching. Materials and reagents are varied systematically, so this pair needn't be a known or workable etch. A star marks what is bound to the surface. Each gas is the one written molecule, though some would condense or form dimers, as those of Al and Ga do strongly. Plane-wave PAW DFT on slabs in the DFT code, with no zero-point terms. A learned potential proposed the structures, r²SCAN+rVV10 converged them, and any other method is a single point on those. This sort missed our check against the temperatures at which chlorosilanes begin to exchange Cl for F on fluoride powders, which tests only an order. Over 14 cases, the path's highest point over the free reagent in r²SCAN+rVV10 put 16 of 22 like pairs (73%) in the measured order, where the mark was 75% and chance gives 50%. No other reagent or sort of surface was tested. Si(CH₃)₄, which doesn't react, lay above SiCl₄ on 5 of the 5 fluorides that have both values, where the mark was 5 of 6. No single step's measured barrier was found. RPBE has no dispersion term, so can put a state that dispersion binds, as it does a large adsorbed molecule, far too high. The methods' agreement is therefore also counted without it. A search with twice the effort and another seed led DFT to a highest saddle or a product over 0.1 eV lower in 8 of 28 repeated cases (by up to 1.19 eV), and to another sort of outcome in 3. On bare oxides alone, it found a lower one in 4 of 7. "], "members": [{"member": "MgF₂", "note": "F* + HCOOH → HCOO* + HF. H goes to a bridging F that isn't bonded to that Mg atom.", "r²SCAN+rVV10": 1.2, "HSE06-D3(BJ)": 1.29, "rev-vdW-DF2": 1.22, "RPBE": 1.42, "ωB97M-V": 1.15}, {"member": "ZnF₂", "note": "F* + HCOOH → HCOO* + HF. H goes to a bridging F that isn't bonded to that Zn atom. In r²SCAN+rVV10 this path's own products lie 0.4 eV above the saddle. Its own record lists a doubt.", "r²SCAN+rVV10": 0.83, "HSE06-D3(BJ)": 0.98, "rev-vdW-DF2": 0.86, "RPBE": 1.15, "ωB97M-V": 0.89}], "agreement": {"margin": 0.03, "all methods but RPBE": {"on_each_member's_sign": {"agree": 2, "disagree": 0}, "on_each_pair's_order": {"agree": 1, "disagree": 0}}, "all methods": {"on_each_member's_sign": {"agree": 2, "disagree": 0}, "on_each_pair's_order": {"agree": 1, "disagree": 0}}, "HSE06-D3(BJ) against r²SCAN+rVV10": {"on_each_member's_sign": {"agree": 2, "disagree": 0}, "on_each_pair's_order": {"agree": 1, "disagree": 0}, "mean_difference": 0.12, "mean_absolute_difference_as_percent_of_the_mean_size": 11.8, "mean_absolute_difference_in_changes_between_members_as_percent_of_their_mean_size": 16.2}, "rev-vdW-DF2 against r²SCAN+rVV10": {"on_each_member's_sign": {"agree": 2, "disagree": 0}, "on_each_pair's_order": {"agree": 1, "disagree": 0}, "mean_difference": 0.025, "mean_absolute_difference_as_percent_of_the_mean_size": 2.5, "mean_absolute_difference_in_changes_between_members_as_percent_of_their_mean_size": 2.7}, "ωB97M-V against r²SCAN+rVV10": {"on_each_member's_sign": {"agree": 2, "disagree": 0}, "on_each_pair's_order": {"agree": 1, "disagree": 0}, "mean_difference": 0.005, "mean_absolute_difference_as_percent_of_the_mean_size": 5.4, "mean_absolute_difference_in_changes_between_members_as_percent_of_their_mean_size": 29.7}, "RPBE against r²SCAN+rVV10": {"on_each_member's_sign": {"agree": 2, "disagree": 0}, "on_each_pair's_order": {"agree": 1, "disagree": 0}, "mean_difference": 0.27, "mean_absolute_difference_as_percent_of_the_mean_size": 26.6, "mean_absolute_difference_in_changes_between_members_as_percent_of_their_mean_size": 27.0}}}, {"quantity": "the saddle's energy from the gas, in eV", "methods_and_checks": ["A model of a step in thermal atomic layer etching. Materials and reagents are varied systematically, so this pair needn't be a known or workable etch. A star marks what is bound to the surface. Each gas is the one written molecule, though some would condense or form dimers, as those of Al and Ga do strongly. Plane-wave PAW DFT on slabs in the DFT code, with no zero-point terms. A learned potential proposed the structures, r²SCAN+rVV10 converged them, and any other method is a single point on those. This sort missed our check against the temperatures at which chlorosilanes begin to exchange Cl for F on fluoride powders, which tests only an order. Over 14 cases, the path's highest point over the free reagent in r²SCAN+rVV10 put 16 of 22 like pairs (73%) in the measured order, where the mark was 75% and chance gives 50%. No other reagent or sort of surface was tested. Si(CH₃)₄, which doesn't react, lay above SiCl₄ on 5 of the 5 fluorides that have both values, where the mark was 5 of 6. No single step's measured barrier was found. RPBE has no dispersion term, so can put a state that dispersion binds, as it does a large adsorbed molecule, far too high. The methods' agreement is therefore also counted without it. A search with twice the effort and another seed led DFT to a highest saddle or a product over 0.1 eV lower in 8 of 28 repeated cases (by up to 1.19 eV), and to another sort of outcome in 3. On bare oxides alone, it found a lower one in 4 of 7. "], "members": [{"member": "MgF₂", "note": "F* + HCOOH → HCOO* + HF. H goes to a bridging F that isn't bonded to that Mg atom.", "r²SCAN+rVV10": -0.37, "HSE06-D3(BJ)": -0.21, "rev-vdW-DF2": -0.18, "RPBE": 0.54, "ωB97M-V": -0.34}, {"member": "ZnF₂", "note": "F* + HCOOH → HCOO* + HF. H goes to a bridging F that isn't bonded to that Zn atom. In r²SCAN+rVV10 this path's own products lie 0.4 eV above the saddle. Its own record lists a doubt.", "r²SCAN+rVV10": -0.61, "HSE06-D3(BJ)": -0.34, "rev-vdW-DF2": -0.36, "RPBE": 0.51, "ωB97M-V": -0.45}], "agreement": {"margin": 0.03, "all methods but RPBE": {"on_each_member's_sign": {"agree": 2, "disagree": 0}, "on_each_pair's_order": {"agree": 1, "disagree": 0}}, "all methods": {"on_each_member's_sign": {"agree": 0, "disagree": 2}, "on_each_pair's_order": {"agree": 0, "disagree": 0, "too_close_to_tell": 1}}, "HSE06-D3(BJ) against r²SCAN+rVV10": {"on_each_member's_sign": {"agree": 2, "disagree": 0}, "on_each_pair's_order": {"agree": 1, "disagree": 0}, "mean_difference": 0.215, "mean_absolute_difference_as_percent_of_the_mean_size": 43.9, "mean_absolute_difference_in_changes_between_members_as_percent_of_their_mean_size": 45.8}, "rev-vdW-DF2 against r²SCAN+rVV10": {"on_each_member's_sign": {"agree": 2, "disagree": 0}, "on_each_pair's_order": {"agree": 1, "disagree": 0}, "mean_difference": 0.22, "mean_absolute_difference_as_percent_of_the_mean_size": 44.9, "mean_absolute_difference_in_changes_between_members_as_percent_of_their_mean_size": 25.0}, "ωB97M-V against r²SCAN+rVV10": {"on_each_member's_sign": {"agree": 2, "disagree": 0}, "on_each_pair's_order": {"agree": 1, "disagree": 0}, "mean_difference": 0.095, "mean_absolute_difference_as_percent_of_the_mean_size": 19.4, "mean_absolute_difference_in_changes_between_members_as_percent_of_their_mean_size": 54.2}, "RPBE against r²SCAN+rVV10": {"on_each_member's_sign": {"agree": 0, "disagree": 2}, "on_each_pair's_order": {"agree": 0, "disagree": 0, "too_close_to_tell": 1}, "mean_difference": 1.02, "mean_absolute_difference_as_percent_of_the_mean_size": 207.1, "mean_absolute_difference_in_changes_between_members_as_percent_of_their_mean_size": 87.5}}}, {"quantity": "the adsorption energy, in eV", "methods_and_checks": ["A model of a step in thermal atomic layer etching. Materials and reagents are varied systematically, so this pair needn't be a known or workable etch. A star marks what is bound to the surface. Each gas is the one written molecule, though some would condense or form dimers, as those of Al and Ga do strongly. Plane-wave PAW DFT on slabs in the DFT code, with no zero-point terms. A learned potential proposed the structures, r²SCAN+rVV10 converged them, and any other method is a single point on those. This sort missed our check against the temperatures at which chlorosilanes begin to exchange Cl for F on fluoride powders, which tests only an order. Over 14 cases, the path's highest point over the free reagent in r²SCAN+rVV10 put 16 of 22 like pairs (73%) in the measured order, where the mark was 75% and chance gives 50%. No other reagent or sort of surface was tested. Si(CH₃)₄, which doesn't react, lay above SiCl₄ on 5 of the 5 fluorides that have both values, where the mark was 5 of 6. No single step's measured barrier was found. RPBE has no dispersion term, so can put a state that dispersion binds, as it does a large adsorbed molecule, far too high. The methods' agreement is therefore also counted without it. A search with twice the effort and another seed led DFT to a highest saddle or a product over 0.1 eV lower in 8 of 28 repeated cases (by up to 1.19 eV), and to another sort of outcome in 3. On bare oxides alone, it found a lower one in 4 of 7. "], "members": [{"member": "MgF₂", "note": "F* + HCOOH → HCOO* + HF.", "r²SCAN+rVV10": -1.57, "HSE06-D3(BJ)": -1.5, "rev-vdW-DF2": -1.4, "RPBE": -0.88, "ωB97M-V": -1.49}, {"member": "ZnF₂", "note": "F* + HCOOH → HCOO* + HF. Its own record lists a doubt.", "r²SCAN+rVV10": -1.45, "HSE06-D3(BJ)": -1.32, "rev-vdW-DF2": -1.22, "RPBE": -0.63, "ωB97M-V": -1.34}], "agreement": {"margin": 0.03, "all methods but RPBE": {"on_each_member's_sign": {"agree": 2, "disagree": 0}, "on_each_pair's_order": {"agree": 1, "disagree": 0}}, "all methods": {"on_each_member's_sign": {"agree": 2, "disagree": 0}, "on_each_pair's_order": {"agree": 1, "disagree": 0}}, "HSE06-D3(BJ) against r²SCAN+rVV10": {"on_each_member's_sign": {"agree": 2, "disagree": 0}, "on_each_pair's_order": {"agree": 1, "disagree": 0}, "mean_difference": 0.1, "mean_absolute_difference_as_percent_of_the_mean_size": 6.6, "mean_absolute_difference_in_changes_between_members_as_percent_of_their_mean_size": 50.0}, "rev-vdW-DF2 against r²SCAN+rVV10": {"on_each_member's_sign": {"agree": 2, "disagree": 0}, "on_each_pair's_order": {"agree": 1, "disagree": 0}, "mean_difference": 0.2, "mean_absolute_difference_as_percent_of_the_mean_size": 13.2, "mean_absolute_difference_in_changes_between_members_as_percent_of_their_mean_size": 50.0}, "ωB97M-V against r²SCAN+rVV10": {"on_each_member's_sign": {"agree": 2, "disagree": 0}, "on_each_pair's_order": {"agree": 1, "disagree": 0}, "mean_difference": 0.095, "mean_absolute_difference_as_percent_of_the_mean_size": 6.3, "mean_absolute_difference_in_changes_between_members_as_percent_of_their_mean_size": 25.0}, "RPBE against r²SCAN+rVV10": {"on_each_member's_sign": {"agree": 2, "disagree": 0}, "on_each_pair's_order": {"agree": 1, "disagree": 0}, "mean_difference": 0.755, "mean_absolute_difference_as_percent_of_the_mean_size": 50.0, "mean_absolute_difference_in_changes_between_members_as_percent_of_their_mean_size": 108.3}}}, {"quantity": "the reaction energy, in eV", "methods_and_checks": ["A model of a step in thermal atomic layer etching. Materials and reagents are varied systematically, so this pair needn't be a known or workable etch. A star marks what is bound to the surface. Each gas is the one written molecule, though some would condense or form dimers, as those of Al and Ga do strongly. Plane-wave PAW DFT on slabs in the DFT code, with no zero-point terms. A learned potential proposed the structures, r²SCAN+rVV10 converged them, and any other method is a single point on those. This sort missed our check against the temperatures at which chlorosilanes begin to exchange Cl for F on fluoride powders, which tests only an order. Over 14 cases, the path's highest point over the free reagent in r²SCAN+rVV10 put 16 of 22 like pairs (73%) in the measured order, where the mark was 75% and chance gives 50%. No other reagent or sort of surface was tested. Si(CH₃)₄, which doesn't react, lay above SiCl₄ on 5 of the 5 fluorides that have both values, where the mark was 5 of 6. No single step's measured barrier was found. RPBE has no dispersion term, so can put a state that dispersion binds, as it does a large adsorbed molecule, far too high. The methods' agreement is therefore also counted without it. A search with twice the effort and another seed led DFT to a highest saddle or a product over 0.1 eV lower in 8 of 28 repeated cases (by up to 1.19 eV), and to another sort of outcome in 3. On bare oxides alone, it found a lower one in 4 of 7. "], "members": [{"member": "MgF₂", "note": "F* + HCOOH → HCOO* + HF.", "r²SCAN+rVV10": -0.38, "HSE06-D3(BJ)": -0.38, "rev-vdW-DF2": -0.28, "RPBE": 0.1, "ωB97M-V": -0.42}, {"member": "ZnF₂", "note": "F* + HCOOH → HCOO* + HF. The surface after is in the lowest form that was found with the ligand on that atom, and not the path's own. Its own record lists a doubt.", "r²SCAN+rVV10": -0.61, "rev-vdW-DF2": -0.49, "RPBE": -0.02, "HSE06-D3(BJ)": -0.54, "ωB97M-V": -0.62}], "agreement": {"margin": 0.03, "all methods but RPBE": {"on_each_member's_sign": {"agree": 2, "disagree": 0}, "on_each_pair's_order": {"agree": 1, "disagree": 0}}, "all methods": {"on_each_member's_sign": {"agree": 0, "disagree": 1, "too_close_to_tell": 1}, "on_each_pair's_order": {"agree": 1, "disagree": 0}}, "HSE06-D3(BJ) against r²SCAN+rVV10": {"on_each_member's_sign": {"agree": 2, "disagree": 0}, "on_each_pair's_order": {"agree": 1, "disagree": 0}, "mean_difference": 0.035, "mean_absolute_difference_as_percent_of_the_mean_size": 7.1, "mean_absolute_difference_in_changes_between_members_as_percent_of_their_mean_size": 30.4}, "rev-vdW-DF2 against r²SCAN+rVV10": {"on_each_member's_sign": {"agree": 2, "disagree": 0}, "on_each_pair's_order": {"agree": 1, "disagree": 0}, "mean_difference": 0.11, "mean_absolute_difference_as_percent_of_the_mean_size": 22.2, "mean_absolute_difference_in_changes_between_members_as_percent_of_their_mean_size": 8.7}, "ωB97M-V against r²SCAN+rVV10": {"on_each_member's_sign": {"agree": 2, "disagree": 0}, "on_each_pair's_order": {"agree": 1, "disagree": 0}, "mean_difference": -0.025, "mean_absolute_difference_as_percent_of_the_mean_size": 5.1, "mean_absolute_difference_in_changes_between_members_as_percent_of_their_mean_size": 13.0}, "RPBE against r²SCAN+rVV10": {"on_each_member's_sign": {"agree": 0, "disagree": 1, "too_close_to_tell": 1}, "on_each_pair's_order": {"agree": 1, "disagree": 0}, "mean_difference": 0.535, "mean_absolute_difference_as_percent_of_the_mean_size": 108.1, "mean_absolute_difference_in_changes_between_members_as_percent_of_their_mean_size": 47.8}}}]}